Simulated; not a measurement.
{"property": "binding energies and charge levels of a defect pair", "host": "In₀.₅Ga₀.₅As, with In and Ga in alternate (001) planes (the real alloy is mostly random)", "formula": "InGaAs2", "space_group": "P-4m2", "defect": "Be on a site of Ga next to a vacancy of Ga", "symbol": "Be_Ga–v_Ga", "method": "The defects' values and the gaps are calculated by DFT, and not measured. The main ones are the hybrid HSE06's, with r²SCAN's beside them where those were obtained. The program is the DFT code, a plane-wave PAW code, at 420 eV, with one mean-value k-point in each supercell. In every functional the cell is held at r²SCAN's lattice, and the host's sites and the distances between them are r²SCAN's. At each charge r²SCAN relaxed many starts in the small cell (sites, bonds made or broken, spins and random moves), and the best of those in the main cell. HSE06 then relaxed the best few at the charges that might be stable, with further starts where a carrier might settle on one atom. In the main cell the lowest states' energies add r²SCAN's change from that k-point to a 2×2×2 mesh. Charged cells have Kumagai and Oba's correction (Phys. Rev. B 89, 195205), by our own code, with the static permittivity. Band edges are the perfect crystal's in the same functional, a hybrid's from a coarse mesh plus r²SCAN's change to a fine one, and they aren't shifted to the measured gap. As a check of the size, r²SCAN's lowest structures were relaxed again in the large cell. There is no spin–orbit coupling, dispersion term or vibrational energy. Each run's spin is collinear and fixed. Open shells with no net spin were tried only on dangling bonds in a covalent crystal, or where some moments had turned over by themselves. Holes on separate anions were mostly tried only with parallel spins, so their net spin is undecided.", "known_error": "Against 60 measured levels of pairs, most of them in Si and none a deep one in an oxide, this method's HSE06 missed by 0.09 eV on average and by at most 0.42, so close levels or spins may be in the wrong order, and 14 of the 60 came out metastable or at or beyond a band's edge. Against 18 measured binding energies HSE06 missed by 0.21 eV on average and by at most 0.74, nearly always binding too strongly. Other functionals' values weren't checked against measurements. Levels in wide-gap oxides and nitrides are probably less sure, since they move with the share of exact exchange. The large cell moved about 95% of r²SCAN's levels and bindings by 0.09 eV or less, though it tends to move a layered host's further. Searching 61 defects again, with three times the random moves, found a lower state in HSE06 for 5 of them, by 0.2 to 0.5 eV, and at 7 of 183 stable charges.", "definitions": "The two parts are nearest neighbours of their kinds of site, and an interstitial lies beside its partner or on an atom beside it. A binding energy is the separate parts' energy less the pair's, so it's positive where they attract. At a fixed charge the parts share it in the cheapest way that their counted states allow, which may leave a hole (h⁺) or an electron (e⁻) to the crystal. At a given Fermi level each has its own stable charge, and electrons come and go at that level. A neutral defect is the lowest of its neutral state and its charged ones with their carriers given to the crystal, at the band's edge or self-trapped. Each charge has the lowest sites, shape and spin that were found for it, so a level may join states on unlike sites. Levels are thermodynamic. Stable charges, structures and unlabelled values are HSE06's. A level at or just beyond an edge is of a localised state, and may lie inside the real gap, above all where HSE06's is too narrow. Another functional's values are for the same charges, from its own valence band, and may lie outside its own gap. They're left out where no such state was obtained in it, or its lowest isn't counted. A state isn't counted if a carrier has over 30% of its weight spread on the far half of the atoms, so shallow, hydrogen-like levels are missing, and such a donor or acceptor shows as charged across the gap. Nor is one in which the host breaks down at an extreme charge, by joining its anions with more holes than the parts bring or by further atoms leaving their sites, though most that have a milder charge's shape do count, as do most pairs with v_O at +2. Such states weren't searched in full. A state's energy is its cell's less the perfect cell's, with its electrons exchanged at the valence band's top and no reservoir for its atoms. Its nearest atoms are in Å from its middle. An atom's moment is the spin in its share of the cell, which can be a neighbour's dangling bond's. A small v is a vacancy.", "notes_with_values_in_HSE06_unless_they_name_another_method": ["Some of these results are doubtful; see the notes after them."], "band_gap_eV": {"HSE06": 0.63, "r2SCAN": 0.29}, "binding_energies": {"at_fixed_charge": [{"reaction": "Be_Ga(-1) + v_Ga(-1) + 2 h⁺ → Be_Ga–v_Ga(0)", "binding_eV": {"HSE06": 0.28}}, {"reaction": "Be_Ga(-1) + v_Ga(-1) + h⁺ → Be_Ga–v_Ga(-1)", "doubt": "Undecided, since in HSE06 it would move by +0.4 eV with the rearranged states that aren't counted.", "binding_eV": {"HSE06": 0.09}}, {"reaction": "Be_Ga(-1) + v_Ga(-1) → Be_Ga–v_Ga(-2)", "binding_eV": {"HSE06": -0.15, "r2SCAN": -0.23, "r2SCAN_in_the_large_cell": -0.24}}, {"reaction": "Be_Ga(-1) + v_Ga(-2) → Be_Ga–v_Ga(-3)", "binding_eV": {"HSE06": -0.31, "r2SCAN": -0.36, "r2SCAN_in_the_large_cell": -0.38}}], "by_fermi_level_in_HSE06": [{"fermi_level": "the valence band's top", "reaction": "Be_Ga(-1) + v_Ga(-1) → Be_Ga–v_Ga(0) + 2 e⁻", "doubt": "Undecided, since in HSE06 it would move by -0.4 eV with the rearranged states that aren't counted.", "binding_eV": {"HSE06": 0.28}}, {"fermi_level": "mid-gap", "reaction": "Be_Ga(-1) + v_Ga(-1) → Be_Ga–v_Ga(-2)", "doubt": "Undecided, since in HSE06 it would move by +0.3 eV with the rearranged states that aren't counted.", "binding_eV": {"HSE06": -0.15}}, {"fermi_level": "the conduction band's bottom", "reaction": "Be_Ga(-1) + v_Ga(-3) → Be_Ga–v_Ga(-3) + e⁻", "binding_eV": {"HSE06": -0.39}}], "between_neutral_defects_in_HSE06": {"binding_eV": {"HSE06": 0.28}, "with_their_carriers_in_the_crystal": ["Be_Ga(-1)", "v_Ga(-1)"]}}, "stable_charges_in_HSE06": [0, -1, -2, -3], "charge_transition_levels": [{"transition": "(0/-1)", "above_valence_band_eV": {"HSE06": 0.19}, "below_conduction_band_in_HSE06_eV": 0.43}, {"transition": "(-1/-2)", "above_valence_band_eV": {"HSE06": 0.24}, "below_conduction_band_in_HSE06_eV": 0.39}, {"transition": "(-2/-3)", "above_valence_band_eV": {"HSE06": 0.49, "r2SCAN": 0.38, "r2SCAN_in_the_large_cell": 0.36}, "below_conduction_band_in_HSE06_eV": 0.13}], "parts_alone": {"Be_Ga": {"stable_charges_in_HSE06": [-1], "charge_transition_levels": []}, "v_Ga": {"stable_charges_in_HSE06": [-1, -2, -3], "charge_transition_levels": [{"transition": "(-1/-2)", "above_valence_band_eV": {"HSE06": 0.33, "r2SCAN": 0.25, "r2SCAN_in_the_large_cell": 0.21}, "below_conduction_band_in_HSE06_eV": 0.3}, {"transition": "(-2/-3)", "above_valence_band_eV": {"HSE06": 0.55, "r2SCAN": 0.41, "r2SCAN_in_the_large_cell": 0.41}, "below_conduction_band_in_HSE06_eV": 0.08}]}}, "states": [{"method": "HSE06, with r²SCAN's change to the finer mesh in its energy", "charge": 0, "stable_for_fermi_levels_eV": [0.0, 0.19], "net_spin_μB": 0, "structure": "One As lies between the sites, with 3 As at 2.45 to 2.50 Å. One Be lies 0.63 Å from a 4-fold site of Ga, with 3 As at 2.20 to 2.24 Å. A 4-fold site of As is empty, 5.65 Å from the As and 3.11 Å from the Be. A 4-fold site of Ga is empty, 1.42 Å from the As and 4.20 Å from the Be. The two empty sites are 4.84 Å apart. Those two atoms are 4.16 Å apart. Of the host's other atoms, these have drawn together: In–In from 4.15 to 3.08 Å.", "energy_eV": {"HSE06": 7479.212}, "of_which_Kumagai_Oba_correction_eV": 0, "nearest_atoms": ["As 2.03 -1.25 -0.88", "Be -2.06 -0.65 -0.35", "In -3.48 2.02 2.76", "As -2.08 -2.18 1.23", "In -0.40 2.08 2.74", "As -3.97 -0.12 -1.36", "As -0.13 -0.10 -1.35", "As 1.76 1.88 1.18", "As 2.08 -2.30 1.34", "As 4.17 -0.11 -1.45", "Ga -2.07 4.51 -0.32", "In -0.06 -2.17 -3.07", "Ga 2.08 -4.37 -0.06", "In 4.21 -2.19 -3.08", "Ga -2.06 -4.30 -0.06", "As 0.01 -4.26 -1.44"], "next_state_found": {"method": "HSE06, with r²SCAN's change to the finer mesh in its energy", "higher_by_eV": {"HSE06": 0.16}, "net_spin_μB": 0, "structure": "One Be lies 0.32 Å from a 4-fold site of Ga, with 4 As at 2.22 to 2.29 Å. A 4-fold site of Ga is empty, 4.17 Å from the Be. Of the host's other atoms, these have drawn together: As–As from 4.15 to 2.54 Å. Of the host's other atoms, these have drawn apart: As–Ga from 2.48 to 3.65 Å."}}, {"method": "HSE06, with r²SCAN's change to the finer mesh in its energy", "charge": -1, "stable_for_fermi_levels_eV": [0.19, 0.24], "net_spin_μB": 1, "structure": "One Be lies 0.33 Å from a 4-fold site of Ga, with 4 As at 2.22 to 2.30 Å. A 4-fold site of Ga is empty, 4.17 Å from the Be. Of the host's other atoms, these have drawn together: As–As from 4.15 to 2.55 Å. Of the host's other atoms, these have drawn apart: As–Ga from 2.48 to 3.64 Å. Its largest moments, in μB, are 0.48 on As.", "energy_eV": {"HSE06": 7479.405}, "of_which_Kumagai_Oba_correction_eV": 0.177, "nearest_atoms": ["Be -2.08 0.00 0.16", "As 2.10 -1.88 0.97", "As 2.08 1.88 0.98", "As -0.88 0.01 -1.70", "As -2.04 -1.99 1.20", "As -2.04 1.99 1.20", "As -3.42 0.01 -1.70", "As 4.17 -0.01 -1.45"], "next_state_found": {"method": "HSE06, with r²SCAN's change to the finer mesh in its energy", "higher_by_eV": {"HSE06": 0.04}, "net_spin_μB": 1, "structure": "One Be lies on a 4-fold site of Ga, with 4 As at 2.27 to 2.32 Å. A 4-fold site of Ga is empty, 4.23 Å from the Be. Its largest moments, in μB, are 0.63 on As, 0.31 on As and 0.13 on As."}}, {"method": "HSE06, with r²SCAN's change to the finer mesh in its energy", "charge": -2, "stable_for_fermi_levels_eV": [0.24, 0.49], "net_spin_μB": 2, "structure": "One Be lies on a 4-fold site of Ga, with 4 As at 2.27 to 2.31 Å. A 4-fold site of Ga is empty, 4.24 Å from the Be. Its largest moments, in μB, are 0.69 on As, 0.44 on As and 0.12 on As.", "energy_eV": {"HSE06": 7479.645}, "of_which_Kumagai_Oba_correction_eV": 0.488, "nearest_atoms": ["Be -2.12 0.00 0.02", "As 2.11 1.89 1.11", "As 2.13 -1.89 1.10", "As -0.33 0.00 -1.37", "As -4.01 0.01 -1.30", "As -2.02 -1.95 1.26", "As -2.02 1.95 1.26", "As 4.20 -0.02 -1.30"], "next_state_found": {"method": "HSE06, with r²SCAN's change to the finer mesh in its energy", "higher_by_eV": {"HSE06": 0.0}, "net_spin_μB": 0, "structure": "One Be lies on a 4-fold site of Ga, with 4 As at 2.27 to 2.31 Å. A 4-fold site of Ga is empty, 4.24 Å from the Be. Its largest moments, in μB, are 0.68 on As and -0.45 on As. With opposed moments it may be a broken-symmetry stand-in, in which case the true spin state and the gaps to other spins may differ."}}, {"method": "HSE06, with r²SCAN's change to the finer mesh in its energy", "charge": -3, "stable_for_fermi_levels_eV": [0.49, 0.63], "net_spin_μB": 1, "structure": "One Be lies on a 4-fold site of Ga, with 4 As at 2.27 to 2.31 Å. A 4-fold site of Ga is empty, 4.25 Å from the Be. Its largest moments, in μB, are 0.69 on As.", "energy_eV": {"HSE06": 7480.138}, "of_which_Kumagai_Oba_correction_eV": 0.944, "nearest_atoms": ["Be 0.00 -2.12 -0.03", "As 0.00 4.01 1.20", "As -1.90 2.10 -1.13", "As 1.90 2.10 -1.13", "As 0.00 -0.34 1.38", "As 0.00 -4.01 1.30", "As -1.95 -2.02 -1.27", "As 1.95 -2.02 -1.27"]}, {"method": "HSE06, with r²SCAN's change to the finer mesh in its energy", "charge": -4, "stable_for_fermi_levels_eV": null, "net_spin_μB": 0, "structure": "One Be lies on a 4-fold site of Ga, with 4 As at 2.25 to 2.36 Å. A 4-fold site of Ga is empty, 4.15 Å from the Be.", "energy_eV": {"HSE06": 7481.228}, "of_which_Kumagai_Oba_correction_eV": 1.581}], "search": {"charges_tried": [-6, -5, -4, -3, -2, -1, 0, 1, 2], "r2SCAN_relaxations_in_the_small_cell": 398, "r2SCAN_relaxations_in_the_main_cell": 99, "HSE06_relaxations": 17}, "host_crystal": {"lattice": "relaxed in r²SCAN", "primitive_cell_Å": ["4.1527 0.0000 0.0000", "0.0000 4.1527 0.0000", "0.0000 0.0000 5.9236"], "atoms_Å": ["In 0.0000 0.0000 0.0000", "Ga 2.0764 2.0764 2.9618", "As 0.0000 2.0764 1.5987", "As 2.0764 0.0000 4.3249"], "static_permittivity_in_r2SCAN_xx_yy_zz": [13.7, 13.7, 13.3], "supercells": {"small": {"atoms": 64, "nearest_image_Å": 11.7}, "main": {"atoms": 216, "nearest_image_Å": 17.6, "matrix": [[3, -3, 0], [3, 3, 0], [0, 0, 3]], "k_point": [0.23, -0.23, -0.25]}, "large": {"atoms": 408, "nearest_image_Å": 24.2}}}, "notes_on_the_results": {"notes_with_values_in_HSE06_unless_they_name_another_method": ["Be_Ga–v_Ga(0) is metastable: in r²SCAN the same atoms are 1.63 eV lower as another defect, which isn't counted and wasn't itself searched. There: One As lies on a 4-fold site of Ga, with 3 As at 2.49 to 2.51 Å. One Be lies 0.58 Å from a 4-fold site of Ga, with 3 As at 2.22 to 2.23 Å. A 4-fold site of As is empty, 2.40 Å from the As and 3.07 Å from the Be. Those two atoms are 4.65 Å apart. Of the host's other atoms, these have drawn together: In–In from 4.15 to 3.00 Å.", "Be_Ga–v_Ga(0) has more of the host's atoms off their sites than at -4, so its further carriers may be held by the rearranged host as much as by the defect.", "Be_Ga–v_Ga(-1) is metastable: in r²SCAN the same atoms are 0.35 eV lower as another defect, which isn't counted and wasn't itself searched. There: One As lies 0.45 Å from a 4-fold site of Ga, with 3 As at 2.48 to 2.83 Å. One Be lies 0.58 Å from a 4-fold site of Ga, with 3 As at 2.22 to 2.23 Å. A 4-fold site of As is empty, 2.25 Å from the As and 3.07 Å from the Be. Those two atoms are 4.61 Å apart. Of the host's other atoms, these have drawn together: In–In from 4.15 to 3.01 Å. Its largest moments, in μB, are 0.26 on As and 0.15 on As.", "Be_Ga–v_Ga(-1) is metastable: in HSE06 the same atoms are 0.34 eV lower as another defect, which isn't counted and wasn't itself searched. There: One As lies 0.47 Å from a 4-fold site of Ga, with 3 As at 2.47 to 2.82 Å. One Be lies on a 4-fold site of Ga, with 4 As at 2.31 to 2.33 Å. A 4-fold site of As is empty, 2.24 Å from the As and 4.80 Å from the Be. Those two atoms are 5.57 Å apart. Of the host's other atoms, these have drawn together: In–In from 4.15 to 3.07 Å. Its largest moments, in μB, are 0.30 on As and 0.15 on As.", "Be_Ga–v_Ga(-2) has another spin within 0.1 eV, so its spin is undecided.", "In r²SCAN, at some Fermi levels, the atoms of Be_Ga–v_Ga are lower as another defect of charge 0, which isn't counted. There: One As lies on a 4-fold site of Ga, with 3 As at 2.49 to 2.51 Å. One Be lies 0.58 Å from a 4-fold site of Ga, with 3 As at 2.22 to 2.23 Å. A 4-fold site of As is empty, 2.40 Å from the As and 3.07 Å from the Be. Those two atoms are 4.65 Å apart. Of the host's other atoms, these have drawn together: In–In from 4.15 to 3.00 Å.", "v_Ga(-1) has another spin within 0.1 eV, so its spin is undecided.", "In r²SCAN, at some Fermi levels, the atoms of v_Ga are lower as another defect of charge +1, which isn't counted. There: One As lies on a 4-fold site of Ga, with 3 As at 2.48 to 2.51 Å. A 4-fold site of As is empty, 2.41 Å from the As. Of the host's other atoms, these have drawn together: In–In from 4.15 to 3.02 Å.", "v_Ga(+3) has a state in which atoms of the host have joined or left their sites to take the further holes, which isn't counted. It would lie under the less positive charges for a Fermi level below 0.16 eV."]}, "run_times": ["search of many r²SCAN relaxations, four at a time, in the small cell, 14 runs (63 to 64 atoms): 1,335 to 3,475 s each on 16 vCPUs (AMD EPYC, Intel Xeon).", "r²SCAN relaxation, in the main cell, 102 runs: 7 to 32 s each on one H100.", "HSE06 band edges, in the primitive cell (4 atoms): 13 s on 32 vCPUs (AMD EPYC).", "r²SCAN band edges, in the primitive cell, 2 runs (4 atoms): 5 to 14 s each on 32 vCPUs (AMD EPYC).", "HSE06 relaxation, in the main cell, 18 runs: 20 to 114 s each on one H100.", "r²SCAN single point, in the main cell on 2×2×2 k-points, 25 runs: 12 to 25 s each on one H100.", "r²SCAN single point, in the main cell, 10 runs: 5 to 9 s each on one H100.", "r²SCAN relaxation, in the large cell, 6 runs: 15 to 77 s each on one H100."]}